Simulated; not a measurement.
{"formula": "K2CoF4", "space_group": "C2/m", "property": "magnetic ground state among collinear orders", "method": {"name": "r²SCAN+U (U = 2.3 eV on Co)", "program": "dft", "known_error": "On oxides and halides with a U in our tests, it told rightly whether a magnet has a net moment or is an antiferromagnet in 158 of 184, missed measured ordered moments by 0.3 μB on average, and gave an order to 10 of 11 that really have none. Its competing phases and elements may have used one too. Put on one zero, their energies agreed within 0.13 meV per atom in nine of ten, but about one magnetic run in fifty ended in another state."}, "notes": ["The moments are spins alone, and a site's is that within a sphere whose radius is about 0.4 of its atom's shortest bond.", "A label such as F2 counts that element's sites, in the structure's order.", "In our tests on five chlorides and bromides, the gap in r²SCAN with a U was up to 1.5 eV too narrow. We have tested no fluoride, whose gap may be several eV too narrow.", "With a U, an order of the d orbitals can distort a crystal far more than it really does."], "caution": "Some of these results are doubtful; see the notes after them.", "values": {"magnetic_order": "antiferromagnetic", "kind_of_order_is_decided_in_this_method": true, "net_moment_μB_per_formula_unit": 0.0, "site_moments_μB": {"Co": [2.62, -2.62], "F2": [0.03, -0.03]}, "list_of_orders": [{"order": "the ground state's order (spins opposed in all of the Co–Co pairs at 4.07 Å and half at 7.13 Å)", "energy_meV_per_magnetic_atom": -36}, {"order": "spins opposed in half of the Co–Co pairs at 4.07 Å and half at 7.13 Å", "energy_meV_per_magnetic_atom": -18.3}, {"order": "spins opposed in half of the Co–Co pairs at 4.07 Å and 1/4 at 7.13 Å", "energy_meV_per_magnetic_atom": -18.2}, {"order": "parallel spins", "energy_meV_per_magnetic_atom": 0}]}, "structure": {"cell": {"a": 5.738, "b": 5.749, "c": 7.132, "beta": 113.69}, "sites": [["K", "4i", 0.3528, 0, 0.7103], ["Co", "2a", 0, 0, 0], ["F", "4e", 0.25, 0.25, 0], ["F", "4i", 0.1527, 0, 0.3111]], "relaxed_in": "r²SCAN+U (U = 2.3 eV on Co)", "starting_structure": "a calculated one from the Materials Project"}, "measured": ["The measured magnetic order is antiferromagnetic, by magnetic measurements, at low temperature (Breed et al., Physica, 1969).", "A real order can be non-collinear, or repeat over a longer distance than any of the few arrangements that are calculated."], "ground_state": {"method": "r²SCAN+U", "program": "dft", "energy_above_hull_meV_per_atom": 0}, "notes_on_the_results": {"notes": ["By their coarse meshes of k-points, the list's energies can be several meV off.", "The crystal's structure is within 0.1 Å of space group I4/mmm.", "The crystal's relaxation began in space group I4/mmm with 7 atoms in the primitive cell, and didn't keep that symmetry.", "Spins are opposed in all of the Co–Co pairs at 4.06 Å and in none at 5.74 Å. The pairs that F bridges at over 140° are Co–F–Co at 4.06 Å (180°), all opposed.", "This is the lowest state found from eight collinear starts. The list's distances and energies, per Co, are from rougher runs with fewer k-points, on the structure relaxed from parallel spins. With the two compared states relaxed and with the full k-points, this state lies 36 meV per Co below parallel spins. The list leaves out further states, from 0.0 up.", "The electrons with a U may settle in several states, and this is the lowest that a search found in this cell. The orbitals with a U have less symmetry than the starting structure, and the atoms were free to follow. A run that starts from free atoms' orbitals, with high parallel spins, ends instead in a metal. Before DFT's relaxation, which may have begun from a structure that a learned potential had relaxed, that lies 128 meV per atom above the lowest state that a search of the orbitals finds."]}}